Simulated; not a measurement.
{"property": "binding of a point defect to a dislocation", "host": "GaP", "host_structure": "zinc-blende", "dislocation": "perfect 60° dislocation", "burgers_vector": "1/2⟨110⟩, 3.86 Å long", "line": "⟨110⟩", "glide_plane": "{111}", "core": "Ga core", "form": "glide set, with a 5/7 ring and a single period (rings as seen along the line)", "defect": "Ti in place of Ga", "series": ["Substitutes for Ga, and its vacancy, at the perfect 60° dislocation (Ga core) in GaP, by defect", "Ti in place of Ga at the dislocations of GaP, by dislocation"], "definition": "The defect's energy in the perfect crystal less that at its best place found at the core, each over the same cell without it, so that a positive value means attraction. The defect is defined by the atoms added and removed, and may take any shape. The main value has the Fermi level at the middle of each method's own gap, and on each side the charge that HSE06 makes stable there, among those found. The cores' own bands keep their filling.", "cell": "A periodic cell of 576 atoms, 15.4 Å long along the line, has two straight dislocations of opposite sign. Each lies 19 Å from the nearest other, and the cell was strained to cancel its mean stress, except along the line. They were begun undissociated, and the cell is too small for widely split partials. The two cores are chemically unlike, and can carry opposite charges, which shifts each one's electrostatic potential. One dislocation takes the defect.", "method": "Plane-wave PAW DFT in our DFT code, at 0 K, with no vibrations or spin–orbit coupling. Every run has a cutoff of 330 eV (the middle of its fade, and below the program's default for many elements) and Gaussian smearing of 0.01 eV. r²SCAN relaxed the structures, at its own lattice. The values in HSE06 and a dielectric-dependent r²SCAN hybrid (10.7% exact exchange, which is 1/ε∞ in r²SCAN) are single points on those. Each supercell's energy follows our DFT code's search for lower electronic states, magnetic ones included. The reference is a perfect supercell of 576 atoms with the same length along the line. Forces are under 0.02 eV/Å, at the k-point (¼, ¼, ¼). Charged cells have Kumagai and Oba's correction, with r²SCAN's static permittivity (a mean of 11.4), and the two cells are aligned by the potential at the atoms farthest from the cores. A charge counts only where our own test finds its carriers bound to the defect, and not spread through the cell or along a core. A carrier that only a hybrid's own relaxation would trap is missed.", "search": "At the core the learned potential PET-MAD made 56 relaxations, from unlike sites and from random leaps. At each charge of the main search another learned potential relaxed 35 starts. DFT relaxed 17 structures: the lowest of those and some sites picked for their strain or bonding, and at other charges its own lowest. The perfect crystal was searched likewise, with 3 in DFT. At the charge −1 at the core, HSE06 was also run on a structure of higher spin (4 P at 2.47–2.60 Å, 3.3 Å from the core's middle), which in r²SCAN has 2 μB and lies 0.18 eV above the best. Each hybrid that ran at that charge takes the lower of the two, which in HSE06 is that structure.", "known_errors": "This kind of calculation missed its small check against measurements. In Si, r²SCAN binds neutral O 44% and neutral B 90% more strongly than measured, and neutral Au 53% more weakly, though measurements average over sites. A weaker check of sites, mostly against images of nitride alloys, passed with 9 of 10: in eight cases in GaN, AlN and diamond (four from one experiment) r²SCAN puts the solute on the observed side of the core, as its size alone would, and in GaN it picks the dislocation that gathers more Al, but not the one that gathers more Mg. Binding energies in other hosts, and the charge levels, are unchecked. In 15 repeats, a cell with 1.8 times the atoms changed r²SCAN's binding by 0.025 eV (3%) on average, and by up to 0.08 eV (20%) for a charged dopant in GaAs. In 5, a longer line changed it by 0.016 eV (1%) on average. In 29 random cases, two searches from different seeds, one twice as wide and neither with exchanges of atoms, gave main values within 0.05 eV in 25. For a vacancy and an interstitial in SiC they differed by 0.6 and 0.7 eV (19 and 66%). In 6 cases the energy at some charge differed by over 0.1 eV, so the other charges and the levels are less sure. On 67 bindings in 14 semiconductors, r²SCAN in VASP differed by 0.024 eV (2%) on average, and at most by 0.18 eV (43%), for Cu in InP. That leaves out five in which VASP ended in another spin state, and those in which it gave no value. In 58 tests of r²SCAN, PBEsol and RPBE on small cells, these settings gave forces within 0.5% of those at 600 eV with the default cores.", "charge": {"at_the_core": 0, "in_the_perfect_crystal": 0}, "binding_energy_eV": {"r²SCAN": 0.6, "HSE06": 0.6, "dielectric-dependent r²SCAN hybrid": 0.62}, "agreement": "All find attraction. They span 0.02 eV, or 3% of their mean size.", "by_charge": {"+1": {"r²SCAN at the core": "4 P at 2.37–2.45 Å, 0.0 μB", "r²SCAN in the perfect crystal": "4 P at 2.39 Å, 0.0 μB", "binding_eV": {"r²SCAN": 0.39, "HSE06": 0.38}}, "0": {"r²SCAN at the core": "4 P at 2.44–2.59 Å, 1.0 μB", "r²SCAN in the perfect crystal": "4 P at 2.42 Å, 1.0 μB", "binding_eV": {"r²SCAN": 0.6, "HSE06": 0.6}}, "−1": {"r²SCAN at the core": "4 P + 2 Ga at 2.40–2.90 Å, 0.0 μB", "r²SCAN in the perfect crystal": "4 P at 2.43–2.44 Å, 2.0 μB", "binding_eV": {"r²SCAN": 1.05, "HSE06": 0.89}}, "−2": {"r²SCAN at the core": "4 P + 2 Ga at 2.41–2.96 Å, 1.0 μB, but not stable while the clean core is neutral, so the core itself may hold these carriers", "r²SCAN in the perfect crystal": "not calculated"}}, "charge_levels": {"about": "Transitions between the charges that count, in eV above the perfect crystal's valence edge, so with no shallow, hydrogen-like ones. HSE06 has only the charges that r²SCAN makes stable, or nearly so, in or near its gap, at the core or in the crystal. The core's are given only within the window in which the clean core stays neutral, as judged by the clean array's bands and by opening or forming a bond to trap two carriers, with like trials of one. Here it's narrowed by a deeper trap, which separate runs found by relaxing a guest's charged form without the guest.", "r²SCAN": {"crystal's_gap": 1.85, "in_the_perfect_crystal": {"+1/0": 0.57, "0/−1": 1.27}, "window": [0.22, 1.11], "at_the_core": {"+1/0": 0.35, "0/−1": 0.82}, "binding_eV_with_the_Fermi_level_at_the_window's_ends": [0.39, 0.89]}, "HSE06": {"crystal's_gap": 2.23, "in_the_perfect_crystal": {"+1/0": 0.57, "0/−1": 1.56}, "window": [0.28, 1.47], "at_the_core": {"+1/0": 0.35, "0/−1": 1.27}, "binding_eV_with_the_Fermi_level_at_the_window's_ends": [0.38, 0.8]}}, "by_place": {"about": "r²SCAN's binding at each unlike place that it relaxed, with the charge 0 there and in the perfect crystal.", "columns": ["x from the core's middle (Å)", "y", "the clean site's volume (% over the crystal's)", "nearest atoms", "binding (eV)"], "rows": [[2.2, -2.4, 10.5, "4 P at 2.44–2.59 Å", 0.6], [-1.4, -2.4, 8.9, "4 P at 2.44–2.55 Å", 0.58], [-3.1, 0.7, -1.4, "4 P at 2.40–2.48 Å", 0.46], [5.1, 0.7, -0.8, "4 P at 2.40–2.49 Å", 0.46], [-1.6, 3.8, -6.7, "4 P at 2.36–2.42 Å", 0.22], [0.2, 0.7, 18.7, "3 P + 3 Ga at 2.43–2.94 Å", 0.16], [-9.1, -8.9, 0.2, "4 P at 2.42–2.43 Å", 0.04, "between the dislocations"], [2.2, 0.9, 0.0, "3 P + 1 Ga at 2.34–2.54 Å", -0.12]]}, "structures_in_r²SCAN": {"about": "Of the main states. Atoms are given in Å from the guest, with z along the line, and at the core y normal to {111}. The crystal's nearest neighbours are 2.36 Å apart. A Löwdin charge depends on its basis, and suits only a comparison of the two places.", "clean_core": {"period_ang": 3.86, "in_7.71_ang_of_line": {"rings_of_3_4_5_or_7_atoms": {"5": 2, "7": 6}, "atoms_without_their_four_usual_neighbours": {"Ga bonded to 1 Ga and 2 P": 2, "Ga bonded to 1 Ga and 3 P": 2}}, "shortest_and_longest_bonds_ang": {"Ga–P": [2.28, 2.56], "Ga–Ga": [2.41, 2.41]}, "least_and_greatest_bond_angle_deg": [93, 143]}, "at_the_core": {"ang_from_the_core's_middle": 3.3, "side": "away from the extra half-plane (stretched)", "clean_site's_Voronoi_volume_percent_over_the_crystal's": 10.5, "clean_site's_neighbours": {"P": 4}, "electron's_potential_energy_at_the_clean_site_over_the_far_atoms'_eV": -0.31, "nearest_atoms": "4 P at 2.44–2.59 Å", "ang_off_its_site": 0.14, "host_atoms_that_moved_over_0.3_bonds": 0, "Lowdin_charge_e": 0.94, "moment_added_to_the_cell_muB": 1.0, "guest's_Hirshfeld_moment_muB": 0.89, "atoms": ["Ti 0.00 0.00 0.00", "P 1.21 -0.96 -1.89", "P 0.85 2.28 0.33", "P 1.25 -0.88 1.93", "P -2.45 -0.77 -0.34", "Ga -0.12 3.20 -1.59", "Ga 0.12 -0.10 -3.83", "Ga 0.14 -0.06 3.87", "Ga 1.05 -3.30 1.87", "Ga -0.12 3.28 2.25", "Ga 3.57 -0.19 -1.83", "Ga 1.05 -3.34 -1.97", "Ga -2.41 -3.22 -0.22", "Ga -3.71 -0.11 1.56", "Ga 3.59 -0.19 2.03"]}, "in_the_perfect_crystal": {"nearest_atoms": "4 P at 2.42 Å", "ang_off_its_site": 0.0, "host_atoms_that_moved_over_0.3_bonds": 0, "Lowdin_charge_e": 0.92, "moment_added_to_the_cell_muB": 1.0, "guest's_Hirshfeld_moment_muB": 0.82, "relaxation_volume_from_the_cell's_pressure_ang3": 5.9, "atoms": ["Ti 0.00 0.00 0.00", "P -0.02 2.42 0.00", "P 1.16 -0.82 -1.97", "P 1.16 -0.82 1.97", "P -2.29 -0.79 0.00", "Ga 0.00 0.00 3.86", "Ga 0.00 0.00 -3.86", "Ga 2.23 3.15 0.00", "Ga -2.23 -3.16 0.00", "Ga -1.13 3.18 -1.94", "Ga -1.13 3.18 1.94", "Ga -3.37 0.00 -1.94", "Ga -3.37 0.00 1.94", "Ga 3.37 -0.01 -1.94", "Ga 3.37 -0.01 1.94", "Ga 1.13 -3.17 1.94", "Ga 1.13 -3.17 -1.94"]}}, "run_times": ["r²SCAN relaxation of the host alone in the dipole's cell, with a search for lower electronic states, in our DFT code (576 atoms): 45 s on one H100.", "a search of a defect's sites and shapes, with the learned potential PET-MAD, 2 runs (576 atoms): 205 to 292 s each on 16 vCPUs (AMD EPYC 9755).", "r²SCAN relaxation of the defect in the dipole's cell, with a search for lower electronic states, in our DFT code, 17 runs (576 atoms): 76 to 223 s each on one H100.", "relaxations with a learned potential, and not DFT, 7 runs (576 atoms): 4 to 6 s each on one shared H100.", "r²SCAN relaxation of the host after the guest has left, in the dipole's cell, with a search for lower electronic states, in our DFT code, 3 runs (576 atoms): 48 to 53 s each on one H100.", "HSE06 single point of the defect in the dipole's cell, with a search for lower electronic states, in our DFT code, 6 runs (576 atoms): 114 to 208 s each on one H100.", "HSE06 single point of the host alone in the dipole's cell, with a search for lower electronic states, in our DFT code (576 atoms): 85 s on one H100.", "r²SCAN relaxation of carriers that the clean core traps, in the dipole's cell, with a search for lower electronic states, in our DFT code, 6 runs (576 atoms): 64 to 160 s each on one H100.", "HSE06 single point of carriers that the clean core traps, in the dipole's cell, with a search for lower electronic states, in our DFT code, 2 runs (576 atoms): 90 to 91 s each on one H100.", "dielectric-dependent r²SCAN hybrid single point of the defect in the dipole's cell, with a search for lower electronic states, in our DFT code (576 atoms): 242 s on one H100.", "dielectric-dependent r²SCAN hybrid single point of the host alone in the dipole's cell, with a search for lower electronic states, in our DFT code (576 atoms): 116 s on one H100.", "r²SCAN relaxation of the host alone in the perfect supercell, with a search for lower electronic states, in our DFT code (576 atoms): 35 s on one H200.", "r²SCAN relaxation of the defect in the perfect supercell, with a search for lower electronic states, in our DFT code, 3 runs (576 atoms): 80 to 112 s each on one H100.", "HSE06 single point of the defect in the perfect supercell, with a search for lower electronic states, in our DFT code, 3 runs (576 atoms): 114 to 627 s each on one H100.", "HSE06 single point of the host alone in the perfect supercell, with a search for lower electronic states, in our DFT code (576 atoms): 79 s on one H200.", "dielectric-dependent r²SCAN hybrid single point of the defect in the perfect supercell, with a search for lower electronic states, in our DFT code (576 atoms): 285 s on one H100.", "dielectric-dependent r²SCAN hybrid single point of the host alone in the perfect supercell, with a search for lower electronic states, in our DFT code (576 atoms): 112 s on one H200."]}